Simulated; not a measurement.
{"formula": "Sr2Mg6In3", "space_group": "P-62m", "property": "relaxed structure and formation energy", "method": {"name": "r²SCAN", "program": "dft", "known_error": "On alloys and other crystals with few anions or none in our tests, it missed measured formation enthalpies by 0.05 eV per atom and volumes by 1.5% on average. Its competing phases and elements may have used any of our builds. Put on one zero, their energies agreed within 0.13 meV per atom in nine of ten, but about one magnetic run in fifty ended in another state."}, "notes": ["A learned potential took the relaxation's first steps, and DFT finished it. No distortion of lower symmetry was looked for, except any that an order of spins or orbitals brings, so the crystal may be unstable against one.", "The hull is built from a list of measured and predicted phases of these elements, in the same method. Most of those were relaxed by a learned potential and then loosely by DFT, which in a few left the potential's cell as it was.", "The states at the Fermi level are averaged over about 0.1 eV.", "A label such as Mg1 counts that element's sites, in the structure's order.", "The formation energy is relative to fcc Sr (ferromagnetic in r²SCAN, unlike the real metal; the moments lower that metal by about 8 meV per Sr atom), hcp Mg and tetragonal In.", "Our list of phases has no other structure of this formula, so none was compared."], "values": {"formation_energy_eV_per_atom": -0.23, "energy_above_hull_meV_per_atom": 60, "cohesive_energy_eV_per_atom": 2.14, "band_gap_eV": 0.0, "states_at_fermi_level_per_eV_per_atom": 0.54, "unenhanced_sommerfeld_coefficient_mJ_per_K2_per_mol_of_atoms": 1.28, "density_g_per_cm3": 3.52, "volume_Å3_per_atom": 28.56, "magnetic_order": "none", "dimensions_of_bonding": 3, "is_polar": false, "nearest_neighbours_Å": {"Mg–In": 2.88, "Sr–In": 3.61}, "neighbours": {"Sr": "6 In at 3.61 Å and 9 Mg (3 at 3.62 and 6 at 3.98 Å)", "Mg1": "2 In at 2.88 Å, 6 Mg (2 at 3.04 and 4 at 3.22 Å) and 2 Sr at 3.62 Å", "Mg2": "3 In (1 at 2.93 and 2 at 3.01 Å), 4 Mg at 3.22 Å and 4 Sr at 3.98 Å", "In": "5 Mg (2 at 2.88, 1 at 2.93 and 2 at 3.01 Å) and 4 Sr at 3.61 Å"}, "lowest_mixture_of_other_formulas": [{"formula": "SrMg2In2", "space_group": "I4/mmm", "share_of_atoms": 0.455, "formation_energy_eV_per_atom": -0.382, "structure_is_from": "the Materials Project"}, {"formula": "SrMgIn", "space_group": "P4/nmm", "share_of_atoms": 0.273, "formation_energy_eV_per_atom": -0.428, "structure_is_by_analogy": true}, {"formula": "Mg", "share_of_atoms": 0.273}], "energy_above_that_mixture_meV_per_atom": 60}, "structure": {"cell": {"a": 8.715, "c": 4.776}, "sites": [["Sr", "2c", "1/3", "2/3", 0], ["Mg", "3f", 0.2012, 0, 0], ["Mg", "3g", 0.7228, 0, 0.5], ["In", "3g", 0.3864, 0, 0.5]], "relaxed_in": "r²SCAN", "before_relaxation": {"source": "a calculated one from the Alexandria database", "space_group": "P-62m", "cell": {"a": 8.781, "c": 4.745}, "sites": [["Sr", "2c", "1/3", "2/3", 0], ["Mg", "3f", 0.1998, 0, 0], ["Mg", "3g", 0.7267, 0, 0.5], ["In", "3g", 0.3914, 0, 0.5]]}}, "notes_on_the_results": {"notes": ["No moments survive from a start with parallel spins."]}, "run_times": {"relaxation_and_ground_state": ["The learned potential PET-MAD, first guess at the structure, which DFT may not use (11 atoms): 10 s on 4 vCPUs (AMD EPYC).", "r²SCAN single point, 4 runs (11 atoms): from 10 s (128 k-points, light settings) to 23 s (396 k-points) on 4 vCPUs (AMD EPYC), summing to 73 s.", "r²SCAN relaxation (11 atoms, 200 k-points, 4 steps): 11 s on 16 vCPUs (AMD EPYC).", "r²SCAN single point with band energies (11 atoms, 200 k-points, bands at 88 k-points): 12 s on 16 vCPUs (AMD EPYC).", "Together these used 12 vCPU-minutes."]}}